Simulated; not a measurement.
{"material": "amorphous SiO₂/largely crystalline HfO₂ with an oxide layer of 75% W and 25% Sr", "family": "dipole layers between amorphous silica and largely crystalline hafnia", "design": {"dopant": "W", "codopant": "Sr", "share": 25}, "added_cations_1e14_per_cm2": {"Sr": 1.81, "W": 5.44}, "method": "Learned potentials made this structure. NEP89 quenched the two films, and PET-MAD relaxed them, and then, with every mass set to 25 u, melted the middle of the stack at 5000 K, held it at 3200 K for 4.5 ps, cooled it to 1400 K in 9 ps and then to 100 K, and relaxed it. r²SCAN at 500 eV (PAW, Γ point, dipole correction) then relaxed it for up to 12 steps, towards 0.12 eV/Å. Atoms tagged 0 stayed where the potentials put them, and those tagged 2 moved as one body. The undoped stacks' and crystalline oxides' values were calculated beforehand in the DFT code, with the same PAW files. A threshold shift is the vacuum step of a blank, which is the same stack with a layer of HfO₂, less this stack's.", "check_against_measurements": "This method missed its check: for six elements, differences between mean shifts were 0.32 V off, where 0.25 was allowed and predicting no change gives 0.44. That supports a large change's direction, and not its size. The other quantities are unchecked. Measured with Sr alone, in other stacks: the most negative of five caps of unknown dose (Kirsch et al., Applied Physics Letters, 2008), whose shifts were 0.25 to 0.6 V in size (Sivasubramani et al., VLSI Symposium 2007). No measured shift was compared for W.", "limits": "There is no silicon channel, gate metal or fixed charge, and the layer was put at the interface by hand. The potentials have no explicit long-range electrostatics. PET-MAD's energies favour large dipoles more than r²SCAN's do, so it probably exaggerates differences between layers. The slab's free faces can set its gap. The melt's height is fixed by an assumed volume for each oxide, which the added thickness mostly repeats.", "note": "This is one small glass. Its step scatters from glass to glass by 0.6 to 1.2 V, depending on the layer, so only the mean of many is a prediction. A state's shares are as the DFT code divides it among the atoms, and another division would give other shares.", "zero_of_the_shifts": "The blank only adds HfO₂ to HfO₂, which should shift nothing, yet its vacuum step lies 0.26 ± 0.05 V from that of the stack with no layer, for an unknown cause. So the zero of these shifts is unsure by about that much, and those from the blank were mostly more negative than the measured ones.", "threshold_shift_of_all_cells_V": {"mean": -0.501, "standard_error": 0.077, "cells": 128, "mean_from_the_stack_with_no_layer": -0.236}, "r2SCAN": {"vacuum_step_hafnia_less_silica_eV": -1.38, "slab_gap_eV": 2.252, "highest_filled_state_shares": {"Si": 0.05, "O": 0.93, "Hf": 0.0, "W": 0.0, "Sr": 0.01}, "lowest_empty_state_shares": {"Si": 0.0, "O": 0.37, "Hf": 0.05, "W": 0.58, "Sr": 0.0}, "threshold_shift_V": 0.529, "largest_force_left_eV_per_angstrom": 0.118, "dopants": {"Sr": {"effective_coordination_number": 4.46, "oxygen_bond_angstrom": 2.46, "share_of_its_oxygens_on_Si": 0.55, "share_of_its_oxygens_on_Hf": 0.0}, "W": {"effective_coordination_number": 4.42, "oxygen_bond_angstrom": 1.824, "share_of_its_oxygens_on_Si": 0.0, "share_of_its_oxygens_on_Hf": 0.54}}, "Si_O_Si_bridges": 47, "oxygens_on_one_Si": 2, "O_O_bonds": 0}, "structure_from_the_learned_potentials": {"cell_angstrom": [10.5, 10.5, 30.0], "elements": "Si O Si O O O O O O Si O O O O Si Si O Si O Si O O O O Si O Si Si O O Si O O Si Si Si O O O Si O Si O O O Si Si Si Si O O O O O O O O O O O Si Si O O Si O O Si O O O O O O O Hf Hf O O Hf O O O Hf O O Hf O Hf O O Hf O Hf O O Hf Hf O O Hf O O Hf O O O O Hf Hf Hf O O O O O Hf O Hf O O O O O O O O Hf Hf O O O Hf Hf Hf O O O O O O Hf Hf O O O W O O O Sr O O O O O W W O Sr O O O O W O O O W O W O", "tags": "0001010000110101000111100111100111110110010100100001100100011101111000111121211111212121212121111122121121212222111221222221121112212212122212221111111111111111111111111111", "positions_angstrom": [[9.522, 5.212, 6.272], [1.116, 10.161, 7.483], [8.882, 2.516, 6.266], [4.165, 10.301, 11.544], [2.77, 6.05, 5.44], [4.877, 0.249, 17.497], [8.828, 3.955, 5.489], [6.67, 3.954, 8.838], [2.35, 8.626, 5.558], [1.227, 9.735, 5.893], [1.642, 9.844, 11.547], [9.114, 5.572, 12.413], [7.623, 1.512, 5.998], [4.648, 8.311, 9.893], [9.323, 7.994, 6.212], [3.372, 4.408, 9.012], [2.025, 3.406, 5.177], [4.542, 7.228, 8.723], [2.175, 1.933, 7.228], [2.769, 0.382, 10.956], [8.609, 1.218, 10.369], [0.83, 1.865, 9.429], [2.548, 1.904, 11.387], [5.944, 7.46, 7.904], [6.15, 8.318, 6.524], [6.219, 2.089, 10.76], [9.481, 7.079, 11.901], [10.296, 8.041, 9.273], [2.819, 0.262, 9.329], [8.635, 5.38, 7.64], [1.447, 2.0, 5.771], [7.405, 9.405, 10.357], [6.629, 5.106, 11.636], [7.303, 9.24, 11.986], [8.093, 4.533, 11.59], [1.361, 2.849, 10.686], [1.71, 0.561, 5.05], [4.298, 3.134, 9.343], [5.856, 8.498, 12.278], [3.375, 7.465, 6.008], [9.518, 6.581, 5.43], [7.582, 1.666, 11.557], [7.717, 8.217, 6.104], [4.2, 5.778, 9.427], [3.365, 7.484, 7.634], [2.111, 4.739, 6.154], [1.655, 8.224, 11.419], [8.258, 4.146, 8.615], [6.875, 0.624, 7.165], [3.033, 4.495, 7.449], [9.944, 7.774, 7.718], [7.369, 0.323, 12.499], [0.424, 3.313, 11.836], [5.924, 9.937, 6.617], [8.842, 2.826, 7.863], [9.931, 9.587, 9.612], [4.935, 7.755, 5.553], [0.576, 4.932, 6.652], [10.242, 9.147, 5.524], [1.333, 7.848, 9.841], [8.502, 10.318, 9.567], [5.823, 2.657, 9.29], [5.98, 1.523, 8.157], [9.404, 7.104, 10.263], [4.495, 8.73, 11.432], [8.797, 4.322, 10.12], [0.528, 7.474, 12.312], [1.67, 0.915, 8.38], [10.326, 1.927, 5.894], [8.086, 10.448, 8.01], [2.109, 4.183, 9.995], [3.197, 7.784, 11.899], [10.302, 5.463, 15.597], [1.424, 1.201, 21.277], [1.438, 4.722, 24.945], [6.64, 2.291, 17.45], [8.444, 6.167, 23.415], [1.385, 3.777, 21.179], [1.292, 6.307, 21.312], [10.164, 7.818, 20.736], [10.318, 8.189, 16.239], [1.439, 8.921, 21.043], [6.686, 2.331, 22.939], [1.456, 10.428, 19.572], [1.432, 2.279, 24.883], [6.617, 6.265, 19.342], [3.187, 3.574, 24.522], [10.192, 9.266, 19.218], [6.688, 3.581, 24.526], [6.65, 1.317, 19.285], [4.941, 9.973, 24.942], [10.106, 2.614, 20.789], [10.185, 7.574, 22.924], [3.272, 7.927, 20.87], [8.42, 1.21, 21.234], [8.305, 3.678, 20.631], [4.968, 10.38, 19.6], [4.832, 5.263, 19.536], [6.691, 10.301, 23.129], [8.444, 9.979, 24.94], [6.555, 2.621, 20.841], [3.191, 5.045, 23.13], [8.137, 3.527, 17.422], [6.806, 7.768, 20.763], [10.188, 10.3, 23.118], [4.813, 3.754, 21.003], [3.186, 2.324, 22.934], [6.758, 9.272, 19.319], [4.942, 0.916, 23.42], [10.191, 8.828, 24.508], [1.439, 0.913, 23.407], [10.18, 2.328, 22.928], [3.183, 1.244, 19.405], [2.846, 4.049, 19.22], [8.569, 6.47, 21.115], [8.44, 2.286, 24.891], [4.942, 6.164, 23.418], [4.534, 8.3, 17.129], [3.193, 8.826, 24.512], [6.702, 7.579, 22.933], [3.195, 7.573, 22.929], [3.193, 10.297, 23.121], [4.935, 4.725, 24.95], [4.147, 6.175, 14.774], [8.51, 8.988, 21.058], [1.441, 7.531, 24.878], [4.963, 1.187, 21.27], [8.13, 4.864, 18.92], [8.507, 10.422, 19.546], [8.451, 7.535, 24.89], [6.69, 5.052, 23.136], [5.021, 8.938, 21.085], [8.439, 0.92, 23.413], [1.44, 6.159, 23.411], [3.125, 2.558, 20.838], [4.934, 2.282, 24.896], [3.7, 0.644, 15.143], [4.946, 7.532, 24.888], [8.44, 4.73, 24.947], [10.19, 5.046, 23.126], [4.56, 5.696, 17.462], [6.696, 8.829, 24.518], [10.187, 3.575, 24.518], [1.442, 9.973, 24.933], [2.274, 3.173, 15.205], [4.944, 6.443, 21.26], [10.482, 6.626, 16.896], [4.593, 3.139, 13.681], [10.381, 4.277, 19.299], [8.48, 8.238, 12.464], [4.518, 5.294, 12.442], [6.825, 1.613, 15.459], [10.249, 1.293, 19.34], [1.974, 6.384, 16.834], [8.134, 3.001, 12.332], [6.218, 3.771, 18.975], [3.879, 2.511, 15.141], [3.487, 9.893, 16.563], [0.55, 6.649, 18.991], [10.333, 3.458, 14.062], [3.057, 6.405, 19.548], [7.792, 9.403, 14.946], [3.241, 9.257, 19.333], [9.626, 1.179, 14.807], [8.217, 0.442, 15.576], [4.833, 2.994, 16.589], [2.89, 8.544, 15.471], [8.889, 6.331, 17.775], [3.678, 6.794, 16.349], [8.22, 0.523, 17.43], [1.472, 5.169, 19.813], [2.003, 10.349, 17.394]]}, "structure_after_r2SCAN": {"cell_angstrom": [10.5, 10.5, 30.0], "elements": "Si O Si O O O O O O Si O O O O Si Si O Si O Si O O O O Si O Si Si O O Si O O Si Si Si O O O Si O Si O O O Si Si Si Si O O O O O O O O O O O Si Si O O Si O O Si O O O O O O O Hf Hf O O Hf O O O Hf O O Hf O Hf O O Hf O Hf O O Hf Hf O O Hf O O Hf O O O O Hf Hf Hf O O O O O Hf O Hf O O O O O O O O Hf Hf O O O Hf Hf Hf O O O O O O Hf Hf O O O W O O O Sr O O O O O W W O Sr O O O O W O O O W O W O", "tags": "0001010000110101000111100111100111110110010100100001100100011101111000111121211111212121212121111122121121212222111221222221121112212212122212221111111111111111111111111111", "positions_angstrom": [[9.522, 5.212, 6.272], [1.116, 10.161, 7.483], [8.882, 2.516, 6.266], [4.144, 10.322, 11.53], [2.77, 6.05, 5.44], [4.432, 0.212, 16.993], [8.828, 3.955, 5.489], [6.67, 3.954, 8.838], [2.35, 8.626, 5.558], [1.227, 9.735, 5.893], [1.61, 9.86, 11.542], [9.084, 5.593, 12.382], [7.623, 1.512, 5.998], [4.653, 8.316, 9.884], [9.323, 7.994, 6.212], [3.35, 4.403, 9.007], [2.025, 3.406, 5.177], [4.542, 7.228, 8.723], [2.175, 1.933, 7.228], [2.739, 0.393, 10.957], [8.59, 1.24, 10.362], [0.809, 1.865, 9.401], [2.489, 1.91, 11.387], [5.944, 7.46, 7.904], [6.15, 8.318, 6.524], [6.181, 2.086, 10.745], [9.465, 7.091, 11.874], [10.282, 8.053, 9.271], [2.818, 0.276, 9.331], [8.635, 5.38, 7.64], [1.447, 2.0, 5.771], [7.373, 9.453, 10.4], [6.624, 5.157, 11.518], [7.276, 9.25, 12.036], [8.075, 4.572, 11.545], [1.316, 2.847, 10.661], [1.71, 0.561, 5.05], [4.286, 3.142, 9.336], [5.822, 8.517, 12.273], [3.375, 7.465, 6.008], [9.518, 6.581, 5.43], [7.554, 1.702, 11.528], [7.717, 8.217, 6.104], [4.185, 5.777, 9.423], [3.365, 7.484, 7.634], [2.111, 4.739, 6.154], [1.633, 8.242, 11.406], [8.258, 4.146, 8.615], [6.875, 0.624, 7.165], [3.033, 4.495, 7.449], [9.944, 7.774, 7.718], [7.342, 0.374, 12.512], [0.333, 3.301, 11.769], [5.924, 9.937, 6.617], [8.842, 2.826, 7.863], [9.908, 9.594, 9.621], [4.935, 7.755, 5.553], [0.576, 4.932, 6.652], [10.242, 9.147, 5.524], [1.32, 7.867, 9.827], [8.48, 10.325, 9.579], [5.81, 2.663, 9.276], [5.98, 1.523, 8.157], [9.383, 7.109, 10.24], [4.475, 8.754, 11.416], [8.816, 4.321, 10.104], [0.508, 7.483, 12.289], [1.67, 0.915, 8.38], [10.326, 1.927, 5.894], [8.086, 10.448, 8.01], [2.094, 4.183, 9.995], [3.175, 7.808, 11.854], [9.849, 5.452, 15.258], [0.998, 1.218, 20.749], [1.009, 4.725, 24.429], [6.368, 2.374, 16.974], [8.014, 6.17, 22.899], [0.979, 3.803, 20.697], [0.873, 6.321, 20.808], [9.744, 7.833, 20.212], [9.898, 8.209, 15.723], [1.0, 8.94, 20.53], [6.257, 2.334, 22.423], [1.031, 10.434, 19.048], [1.002, 2.282, 24.366], [6.163, 6.323, 18.841], [2.758, 3.577, 24.005], [9.76, 9.28, 18.695], [6.259, 3.584, 24.009], [6.242, 1.342, 18.769], [4.512, 9.976, 24.425], [9.691, 2.62, 20.28], [9.756, 7.577, 22.408], [2.838, 7.939, 20.364], [7.999, 1.215, 20.721], [7.907, 3.691, 20.178], [4.534, 10.393, 19.07], [4.418, 5.269, 19.043], [6.262, 10.304, 22.612], [8.015, 9.982, 24.423], [6.145, 2.638, 20.335], [2.762, 5.048, 22.613], [7.832, 3.619, 16.999], [6.361, 7.805, 20.25], [9.758, 10.303, 22.602], [4.393, 3.761, 20.5], [2.757, 2.327, 22.417], [6.335, 9.294, 18.806], [4.512, 0.919, 22.903], [9.762, 8.831, 23.991], [1.01, 0.916, 22.89], [9.751, 2.331, 22.412], [2.756, 1.254, 18.88], [2.425, 4.043, 18.722], [8.154, 6.452, 20.541], [8.01, 2.289, 24.375], [4.512, 6.166, 22.902], [4.094, 8.299, 16.652], [2.763, 8.829, 23.995], [6.272, 7.582, 22.417], [2.766, 7.576, 22.413], [2.764, 10.3, 22.605], [4.506, 4.728, 24.433], [3.762, 6.149, 14.345], [8.083, 8.991, 20.549], [1.011, 7.534, 24.361], [4.536, 1.203, 20.744], [7.733, 4.969, 18.52], [8.078, 10.431, 19.044], [8.022, 7.538, 24.374], [6.261, 5.055, 22.62], [4.596, 8.958, 20.568], [8.01, 0.923, 22.897], [1.011, 6.162, 22.895], [2.716, 2.556, 20.321], [4.505, 2.284, 24.379], [3.345, 0.669, 14.63], [4.517, 7.535, 24.372], [8.011, 4.732, 24.43], [9.761, 5.049, 22.609], [4.133, 5.68, 16.994], [6.267, 8.832, 24.001], [9.757, 3.578, 24.001], [1.013, 9.976, 24.416], [2.041, 3.23, 14.844], [4.516, 6.463, 20.756], [10.047, 6.687, 16.475], [4.39, 3.196, 13.332], [9.978, 4.294, 18.801], [8.484, 8.256, 12.438], [4.454, 5.331, 12.148], [6.482, 1.685, 14.978], [9.821, 1.313, 18.821], [1.546, 6.413, 16.376], [8.073, 3.043, 12.3], [5.869, 3.824, 18.52], [3.622, 2.526, 14.737], [3.073, 9.885, 16.014], [0.14, 6.685, 18.521], [10.128, 3.361, 13.964], [2.631, 6.408, 19.058], [7.288, 9.332, 14.56], [2.807, 9.266, 18.847], [9.323, 1.019, 14.468], [7.791, 0.406, 15.084], [4.53, 3.007, 16.209], [2.503, 8.527, 14.928], [8.449, 6.46, 17.368], [3.258, 6.789, 15.891], [7.803, 0.541, 16.927], [1.06, 5.166, 19.321], [1.592, 10.333, 16.853]]}, "run_times": ["melt and quench of 2 cells with the learned potential PET-MAD, 64 runs (172 atoms): 2,326 to 5,954 s each on 4 vCPUs (AMD EPYC, Intel Xeon).", "r²SCAN relaxation, 128 runs (172 atoms): 147 to 1,812 s each on 16 vCPUs (AMD EPYC, Intel Xeon).", "HSE06 single point, 4 runs (172 atoms): 486 to 867 s each on 16 vCPUs (AMD EPYC, Intel Xeon)."]}